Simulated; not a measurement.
{"formula": "CsCd2VCl8", "space_group": "P-1", "property": "band gap", "method": {"name": "HSE06, without phonons or spin–orbit coupling", "program": "dft", "known_error": "In our tests on 44 magnetic insulators of 3d metals, HSE06 missed the measured gap, mostly an edge of absorption, by 0.7 eV on average, and was usually too wide."}, "notes": ["Whether the gap is direct is judged in the zone of the magnetic cell, which is twice as large as the crystal's primitive cell and folds its bands.", "Excitations within a partly filled d shell can absorb light far below this gap.", "The remaining notes are on the crystal's structure and ground state.", "r²SCAN+U+rVV10 can choose the wrong magnetic order, or give one to a crystal that really has none.", "With a U, an order of the d orbitals can distort a crystal far more than it really does."], "structure": {"cell": {"a": 6.062, "b": 6.655, "c": 9.339, "alpha": 85.91, "beta": 77.14, "gamma": 62.97}, "sites": [["Cs", "1a", 0, 0, 0], ["Cd", "2i", 0.2906, 0.4451, 0.328], ["V", "1b", 0, 0, 0.5], ["Cl", "2i", 0.1903, 0.2307, 0.5538], ["Cl", "2i", 0.2335, 0.7096, 0.6484], ["Cl", "2i", 0.3087, 0.3369, 0.085], ["Cl", "2i", 0.3207, 0.8281, 0.2914]], "relaxed_in": "r²SCAN+U+rVV10 (U = 1 eV on V)", "starting_structure": "a calculated one from the Alexandria database"}, "values": {"band_gap_eV": 2.9, "gap_type": "indirect", "least_direct_gap_eV": 2.96, "sizes_of_the_largest_moments_within_atomic_spheres_μB": {"V": 1.74}}, "ground_state": {"method": "r²SCAN+U+rVV10", "program": "dft", "energy_above_hull_meV_per_atom": 73, "band_gap_eV": 1.58, "magnetic_order": "antiferromagnetic"}, "notes_on_the_results": {"notes": ["The remaining notes are on the crystal's structure and ground state.", "The crystal's relaxation began in space group C2/m with 12 atoms in the primitive cell, and didn't keep that symmetry."]}, "run_times": {"this_property": ["HSE06 single point with band energies (24 atoms, 12 k-points, bands at 4 k-points, spin-polarised): 1.7 min on 32 vCPUs (Intel Xeon)."]}}